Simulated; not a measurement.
{"formula": "C16H13BrFN3O2S", "space_group": "P-1", "property": "electric field gradients and quadrupole couplings", "method": {"name": "r²SCAN+rVV10", "program": "dft", "known_error": "In our tests on 74 crystals, 83 quadrupole couplings of various elements lay typically 10% from the measured ones, and within 25% four times in five, though small ones can be far off."}, "notes": ["The gradients are for atoms at rest. Vzz is the tensor's principal value of largest size. A coupling is the size of eQVzz/h, for the isotope's tabulated quadrupole moment Q (Stone, IAEA, INDC(NDS)-0833, 2021). A site's number counts its element's sites in the structure's order.", "Our tests had no ²H, and no ¹⁴N in a molecule. Where water or a CH₃, NH₃ or NH₄ group turns, a measured coupling is an average, and can be far smaller.", "The remaining notes are on the crystal's structure and ground state.", "In a crystal of molecules, the gap in r²SCAN+rVV10 was typically 35 to 45% narrower than by G₀W₀ in our tests."], "caution": "Some of these results are doubtful; see the notes after them.", "structure": {"cell": {"a": 7.508, "b": 8.956, "c": 13.448, "alpha": 104.37, "beta": 89.67, "gamma": 113.17}, "sites": [["C", "2i", 0.0038, 0.3109, 0.2435], ["C", "2i", 0.0345, 0.5992, 0.2789], ["C", "2i", 0.0459, 0.4318, 0.8205], ["C", "2i", 0.0617, 0.472, 0.3116], ["C", "2i", 0.0783, 0.722, 0.8556], ["C", "2i", 0.1005, 0.5923, 0.8854], ["C", "2i", 0.151, 0.5131, 0.4152], ["C", "2i", 0.3323, 0.2115, 0.515], ["C", "2i", 0.3464, 0.3783, 0.5812], ["C", "2i", 0.3975, 0.4493, 0.1071], ["C", "2i", 0.4329, 0.3424, 0.1557], ["C", "2i", 0.4336, 0.4338, 0.6878], ["C", "2i", 0.4478, 0.6156, 0.161], ["C", "2i", 0.4708, 0.3238, 0.7361], ["C", "2i", 0.4775, 0.0486, 0.7347], ["C", "2i", 0.4832, 0.6013, 0.7441], ["H", "2i", 0.0246, 0.213, 0.2695], ["H", "2i", 0.0755, 0.7227, 0.3325], ["H", "2i", 0.0685, 0.3353, 0.8471], ["H", "2i", 0.1234, 0.8451, 0.9099], ["H", "2i", 0.1756, 0.6361, 0.4666], ["H", "2i", 0.2254, 0.1663, 0.4481], ["H", "2i", 0.3307, 0.4042, 0.0283], ["H", "2i", 0.3672, 0.8955, 0.2397], ["H", "2i", 0.3946, 0.0303, 0.801], ["H", "2i", 0.4193, 0.6975, 0.1224], ["H", "2i", 0.4741, 0.2175, 0.491], ["H", "2i", 0.4413, 0.9269, 0.6794], ["H", "2i", 0.4538, 0.6833, 0.706], ["O", "2i", 0.0717, 0.0524, 0.6243], ["O", "2i", 0.2699, 0.9078, 0.5312], ["N", "2i", 0.2039, 0.41, 0.4463], ["N", "2i", 0.2852, 0.4746, 0.5472], ["N", "2i", 0.434, 0.1569, 0.6825], ["S", "2i", 0.2545, 0.0612, 0.5861], ["Br", "2i", 0.3615, 0.1133, 0.0814], ["F", "2i", 0.1813, 0.6253, 0.9821]], "relaxed_in": "r²SCAN+rVV10", "starting_structure": "a measured one from the Crystallography Open Database"}, "values": {"sites": {"C1": {"Vzz_1e21_V_per_m2": 3.26, "asymmetry": 0.07}, "C2": {"Vzz_1e21_V_per_m2": 3.27, "asymmetry": 0.02}, "C3": {"Vzz_1e21_V_per_m2": 2.14, "asymmetry": 0.31}, "C4": {"Vzz_1e21_V_per_m2": 2.39, "asymmetry": 0.26}, "C5": {"Vzz_1e21_V_per_m2": 2.21, "asymmetry": 0.31}, "C6": {"Vzz_1e21_V_per_m2": -4.57, "asymmetry": 0.77}, "C7": {"Vzz_1e21_V_per_m2": 3.82, "asymmetry": 0.21}, "C8": {"Vzz_1e21_V_per_m2": 2.23, "asymmetry": 0.7}, "C9": {"Vzz_1e21_V_per_m2": 2.4, "asymmetry": 0.57}, "C10": {"Vzz_1e21_V_per_m2": 2.79, "asymmetry": 0.16}, "C11": {"Vzz_1e21_V_per_m2": -3.29, "asymmetry": 0.95}, "C12": {"Vzz_1e21_V_per_m2": 1.5, "asymmetry": 0.39}, "C13": {"Vzz_1e21_V_per_m2": 2.17, "asymmetry": 0.3}, "C14": {"Vzz_1e21_V_per_m2": -2.77, "asymmetry": 0.16}, "C15": {"Vzz_1e21_V_per_m2": 3.59, "asymmetry": 0.14}, "C16": {"Vzz_1e21_V_per_m2": 2.71, "asymmetry": 0.22}, "H1": {"Vzz_1e21_V_per_m2": 2.83, "asymmetry": 0.04, "isotope": "2H", "quadrupole_coupling_size_MHz": 0.195, "highest_NQR_line_MHz": 0.149}, "H2": {"Vzz_1e21_V_per_m2": 2.79, "asymmetry": 0.06, "isotope": "2H", "quadrupole_coupling_size_MHz": 0.193, "highest_NQR_line_MHz": 0.147}, "H3": {"Vzz_1e21_V_per_m2": 2.91, "asymmetry": 0.07, "isotope": "2H", "quadrupole_coupling_size_MHz": 0.201, "highest_NQR_line_MHz": 0.154}, "H4": {"Vzz_1e21_V_per_m2": 2.9, "asymmetry": 0.07, "isotope": "2H", "quadrupole_coupling_size_MHz": 0.2, "highest_NQR_line_MHz": 0.154}, "H5": {"Vzz_1e21_V_per_m2": 2.59, "asymmetry": 0.05, "isotope": "2H", "quadrupole_coupling_size_MHz": 0.179, "highest_NQR_line_MHz": 0.136}, "H6": {"Vzz_1e21_V_per_m2": 2.62, "asymmetry": 0.01, "isotope": "2H", "quadrupole_coupling_size_MHz": 0.181, "highest_NQR_line_MHz": 0.136}, "H7": {"Vzz_1e21_V_per_m2": 2.9, "asymmetry": 0.06, "isotope": "2H", "quadrupole_coupling_size_MHz": 0.2, "highest_NQR_line_MHz": 0.153}, "H8": {"Vzz_1e21_V_per_m2": 2.75, "asymmetry": 0.06, "isotope": "2H", "quadrupole_coupling_size_MHz": 0.19, "highest_NQR_line_MHz": 0.146}, "H9": {"Vzz_1e21_V_per_m2": 2.7, "asymmetry": 0.06, "isotope": "2H", "quadrupole_coupling_size_MHz": 0.186, "highest_NQR_line_MHz": 0.143}, "H10": {"Vzz_1e21_V_per_m2": 2.91, "asymmetry": 0.09, "isotope": "2H", "quadrupole_coupling_size_MHz": 0.201, "highest_NQR_line_MHz": 0.155}, "H11": {"Vzz_1e21_V_per_m2": 2.64, "asymmetry": 0.01, "isotope": "2H", "quadrupole_coupling_size_MHz": 0.183, "highest_NQR_line_MHz": 0.138}, "H12": {"Vzz_1e21_V_per_m2": 2.77, "asymmetry": 0.08, "isotope": "2H", "quadrupole_coupling_size_MHz": 0.192, "highest_NQR_line_MHz": 0.147}, "H13": {"Vzz_1e21_V_per_m2": 2.91, "asymmetry": 0.05, "isotope": "2H", "quadrupole_coupling_size_MHz": 0.201, "highest_NQR_line_MHz": 0.153}, "O1": {"Vzz_1e21_V_per_m2": 11.5, "asymmetry": 0.08, "isotope": "17O", "quadrupole_coupling_size_MHz": 7.14, "highest_NQR_line_MHz": 2.14}, "O2": {"Vzz_1e21_V_per_m2": 12.2, "asymmetry": 0.14, "isotope": "17O", "quadrupole_coupling_size_MHz": 7.56, "highest_NQR_line_MHz": 2.26}, "N1": {"Vzz_1e21_V_per_m2": -10.2, "asymmetry": 0.18, "isotope": "14N", "quadrupole_coupling_size_MHz": 5.02, "highest_NQR_line_MHz": 4.0}, "N2": {"Vzz_1e21_V_per_m2": -9.65, "asymmetry": 0.14, "isotope": "14N", "quadrupole_coupling_size_MHz": 4.77, "highest_NQR_line_MHz": 3.75}, "N3": {"Vzz_1e21_V_per_m2": -11.0, "asymmetry": 0.08, "isotope": "14N", "quadrupole_coupling_size_MHz": 5.45, "highest_NQR_line_MHz": 4.2}, "S": {"Vzz_1e21_V_per_m2": 5.53, "asymmetry": 0.35, "isotope": "33S", "quadrupole_coupling_size_MHz": 9.28, "highest_NQR_line_MHz": 4.73}, "Br": {"Vzz_1e21_V_per_m2": 72.8, "asymmetry": 0.06, "Vzz_axis": "towards a neighbouring C", "isotope": "79Br", "quadrupole_coupling_size_MHz": 544, "highest_NQR_line_MHz": 272}, "F": {"Vzz_1e21_V_per_m2": 27.0, "asymmetry": 0.18}}}, "ground_state": {"method": "r²SCAN+rVV10", "program": "dft", "energy_above_hull_meV_per_atom": 343, "magnetic_order": "none"}, "notes_on_the_results": {"notes": ["By Löwdin's projections, Br's p orbital along the axis of Vzz holds 1.21 electrons, and the two across it 1.95 each on average. These counts move charge from anions to cations, so they compare only between sites with like neighbours, and to about 0.03 electron. In our tests such counts followed large changes of a gradient, but not always those of about 10%.", "Where the asymmetry is near 1, Vzz's sign and axis say little.", "The remaining notes are on the crystal's structure and ground state.", "Its volume ends 5% smaller than in the measured structure from which it began. The calculation leaves out thermal and zero-point expansion."]}, "run_times": {"this_property": ["r²SCAN+rVV10 single point with electric field gradients (74 atoms, 60 k-points): 62 s on 16 vCPUs (Intel Xeon).", "r²SCAN+rVV10 single point (74 atoms, 60 k-points): 1.9 min on 16 vCPUs (Intel Xeon).", "Together these used 46 vCPU-minutes."]}}